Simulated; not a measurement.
{"formula": "Hf3RuAl3Si2", "space_group": "P-62m", "property": "electric field gradients and quadrupole couplings", "method": {"name": "r²SCAN", "program": "dft", "known_error": "In our tests on 74 crystals, none a known magnet or with a U, 83 quadrupole couplings lay typically 10% from the measured ones, but small ones can be far off, and in four salts with nearly degenerate d orbitals Fe's Mössbauer splittings were mostly 1.6 to 3 times too large."}, "notes": ["The gradients are for atoms at rest. Vzz is the tensor's principal value of largest size. A coupling is the size of eQVzz/h, for the isotope's tabulated quadrupole moment Q (Stone, IAEA, INDC(NDS)-0833, 2021).", "Spin–orbit coupling is left out, which can move the gradients at and beside Hf. In our tests it moved some heavy elements' by next to nothing, and Bi's in Bi₂Se₃ by over half.", "The gradients are those of the magnetic state, whose order, uneven filling of the orbitals or slight distortion can give a site a gradient or an asymmetry that the structure's symmetry forbids. Where it makes a site's atoms differ, the largest is given. An NQR line leaves out the hyperfine field of that order, which would split it."], "caution": "Some of these results are doubtful; see the notes after them.", "values": {"sites": {"Hf": {"Vzz_1e21_V_per_m2": 12.6, "asymmetry": 0.29, "isotope": "177Hf", "quadrupole_coupling_size_MHz": 1029, "highest_NQR_line_MHz": 219}, "Ru": {"Vzz_1e21_V_per_m2": 1.11, "asymmetry": 0.0, "isotope": "101Ru", "quadrupole_coupling_size_MHz": 12.4, "highest_NQR_line_MHz": 3.72}, "Al": {"Vzz_1e21_V_per_m2": -2.44, "asymmetry": 0.57, "Vzz_axis": "along c", "isotope": "27Al", "quadrupole_coupling_size_MHz": 8.64, "highest_NQR_line_MHz": 2.45}, "Si": {"Vzz_1e21_V_per_m2": -1.89, "asymmetry": 0.0}}}, "structure": {"cell": {"a": 6.536, "c": 4.002}, "sites": [["Hf", "3f", 0.4237, 0, 0], ["Ru", "1a", 0, 0, 0], ["Al", "3g", 0.761, 0, 0.5], ["Si", "2d", "1/3", "2/3", 0.5]], "relaxed_in": "r²SCAN", "starting_structure": "a calculated one from the Alexandria database"}, "ground_state": {"method": "r²SCAN", "program": "dft", "energy_above_hull_meV_per_atom": 76, "magnetic_order": "ferromagnetic", "kind_of_order_is_decided_in_this_method": false}, "notes_on_the_results": {"notes": ["By Löwdin's projections, Al's p orbital along the axis of Vzz holds 0.91 electrons, and the two across it 0.70 each on average. These counts move charge from anions to cations, so they compare only between sites with like neighbours, and to about 0.03 electron. In our tests such counts followed large changes of a gradient, but not always those of about 10%.", "At Hf, Ru and Si, a coarser mesh of k-points may change the gradient by up to a quarter, or by 0.04 × 10²¹ V/m² where it is small.", "The remaining notes are on the crystal's structure and ground state.", "The magnetic order is undecided, since the lowest states are too close to rank with confidence. DFT often gives a metal weak moments that the real one lacks, so this one's may not be real.", "The moments vanish in a run with spin–orbit coupling, so the magnetic order that is given may exist only without it."]}, "run_times": {"this_property": ["r²SCAN single point with electric field gradients, 2 runs (9 atoms, spin-polarised): 40 s (1,600 k-points) and 87 s (3,380 k-points) on 16 vCPUs (AMD EPYC).", "r²SCAN single point (9 atoms, 768 k-points, spin-polarised): 1.8 min on 4 vCPUs (AMD EPYC).", "Together these used 41 vCPU-minutes."]}}